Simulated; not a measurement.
{"formula": "Ca3Zn3Te2O12", "space_group": "Ia-3d", "property": "point defect", "of": {"defect": "Ca vacancy"}, "method": {"name": "HSE06 supercell at one k-point, with the atoms held where r²SCAN left them after a search in PBEsol, and corrected for its size", "program": "VASP 6.6.1, with our DFT code for the band gap and the permittivities, and pydefect 0.10.1 for the correction", "known_error": "This sort of defect wasn't checked systematically, but donors' levels deeper than 0.1 eV were 0.3 eV from measured ones on average, and anion vacancies' 0.5 eV; it binds localised holes less deeply than our study in r²SCAN, by up to 2 eV in the widest gaps."}, "notes": ["At a charge of 0 or above, the vacancy's holes can bond the anions around it in many ways. So further starting structures brought those anions together, or moved one towards the empty site. The most promising new structures, if any, were also relaxed in r²SCAN, and count where it finds them clearly lower. A still lower one isn't ruled out.", "Each charge's spin was chosen at a k-point that splits degenerate levels, and in PBEsol unless another came close there, so a higher one may be the true one. Only the nearest neighbours are listed, so longer bonds may be left out.", "The remaining notes are on the crystal's structure and ground state.", "The gap in r²SCAN is typically 20 to 30% too narrow, by our tests."], "caution": "Some of these results are doubtful; see the notes after them.", "values": {"host_band_gap_eV": 4.23, "stable_charges": null, "transition_levels": [{"charges": "+2/+1", "above_valence_band_eV": 0.31, "below_conduction_band_eV": 3.92}, {"charges": "+1/-1", "above_valence_band_eV": null, "below_conduction_band_eV": null}, {"charges": "-1/-2", "above_valence_band_eV": 1.26, "below_conduction_band_eV": 2.97}]}, "structure": {"cell": {"a": 12.575}, "sites": [["Ca", "24c", 0.125, 0, 0.25], ["Zn", "24d", 0.375, 0, 0.25], ["Te", "16a", 0, 0, 0], ["O", "96h", 0.0268, 0.0499, 0.6429]], "relaxed_in": "r²SCAN", "starting_structure": "a measured one from the Crystallography Open Database"}, "ground_state": {"method": "r²SCAN", "program": "our DFT code", "energy_above_hull_meV_per_atom": 0, "magnetic_order": "none"}, "notes_on_the_results": {"notes": ["Charges from +4 to −2 were calculated, in a supercell of 80 atoms whose images lie 10.9 Å apart. There, at one mean-value k-point, away from Γ, VASP relaxed 40 defect structures with PBEsol, and then, with r²SCAN, the best at each charge that the defect held. A relaxation stops, often at its first step in the second functional, once it is predicted to gain under 4 meV more in the first or 8 meV in the second, and that gain is counted. One that runs out of steps may have up to 50 meV left. The size correction (after Kumagai and Oba) uses a static permittivity of 10.1.", "VASP then ran HSE06 on five of the defect's structures and on the perfect cell, with the atoms held. Those are the states that were stable in r²SCAN or might become so, and the hybrid hasn't tested any other charge. The valence-band top is the perfect cell's highest level, moved by r²SCAN's step from its k-point to the true top, and the gap of 4.2 eV is HSE06's by our DFT code. These values leave out spin–orbit coupling, which hardly changes the ground state's gap.", "The study in r²SCAN has these doubts. The closed shell at a charge of 0 came out unstable beside a stable open one, from whose structure it wasn't started. So a lower form or spin of it may have been missed, and its energy and levels aren't settled. With the Fermi level at the valence-band top, Zn on Ca's site and a distant vacancy of Zn together cost 2.2 eV less, so there this vacancy may turn into such a pair. By this method a hole also traps itself in the perfect crystal, by 0.45 eV, so no more than the rest of its depth binds it to the defect. The hybrid ran only on its structures, so a level beside a charge of 0 isn't settled here either.", "As the Fermi level rises through the gap, the defect's charge seems to go from +2 to +1, then −1, then −2. (+2/+1) lies 0.31 eV above the valence-band top and 3.92 eV below the conduction-band bottom. (+1/−1) isn't settled, and came out 1.07 eV above the valence-band top and 3.16 eV below the conduction-band bottom. It takes more than one electron at once (negative U), and there the charge 0 lies 0.19 eV higher. (−1/−2) lies 1.26 eV above the valence-band top and 2.97 eV below the conduction-band bottom.", "Counting from the valence-band top, the study from r²SCAN's energies, in the same gap, has (+2/+1) at 0.51 eV; (+1/−1) unsettled at 0.78 eV; (−1/−2) at 1.74 eV. That study's energy at a charge of −1 isn't plain r²SCAN's, whose self-interaction tends to spread a carrier. The trapped hole's energy is taken from its orbital, as calculated in the same structure without that carrier. Not all of that study's levels are settled.", "At a charge of −2, its 8 nearest O (at first 2.42 to 2.55 Å away) move about 0.15 Å outwards. At a charge of −1, with one unpaired electron and 73% of the atoms' spin on one O, its 8 nearest O (at first 2.42 to 2.55 Å away) move about 0.15 Å outwards. At a charge of +1, with one unpaired electron and 94% of the atoms' spin on two O, its 8 nearest O (at first 2.42 to 2.55 Å away) move by up to 0.2 Å outwards and 0.2 Å inwards, and two O have formed a bond of 1.32 Å. At a charge of +2, with two unpaired electrons and 87% of the atoms' spin on two O, one O atom nearby moves 1.2 Å, and then has 1 O at 1.25 Å, while one other O atom moves 0.9 Å towards the site.", "At a charge of +2, HSE06 leaves a force of 2.5 eV/Å, net of any in the perfect cell, on an atom, so that state might gain up to some tenths of an eV by relaxing. With self-interaction taken out, the study in r²SCAN traps a hole 1.74 eV from the valence-band top, at a charge of −1. Methods can differ by half an eV or more on such a carrier, even on one structure.", "In the study in r²SCAN, the last hole at a charge of +2 is bound hardly more deeply, if at all, than one that traps itself in the perfect crystal, which gains 0.45 eV with its self-interaction avoided. So it may belong or pass to the host, and that charge may not be stable. HSE06 often makes so wide a gap too narrow, by a few tenths of an eV or, in the widest, by over 2 eV, so levels may lie further from one edge or both than is given, and one just inside the true gap may be missed."]}, "run_times": {"this_property": ["Our DFT code, r²SCAN single point (80 atoms, 3×3×3 k-mesh): 11 s on 16 vCPUs (AMD EPYC).", "Our DFT code, HSE06 single point (80 atoms, 2×2×2 k-mesh): 2.8 min on 32 vCPUs (AMD EPYC).", "Our DFT code, r²SCAN single point with band energies (80 atoms, 3×3×3 k-mesh, bands at 4 k-points): 17 s on 16 vCPUs (AMD EPYC).", "Our DFT code, r²SCAN DFPT Γ-point phonons, permittivity and Born charges with their ground state (80 atoms, 3×3×3 k-mesh, further k-points of its own for the field's response): 24 min on 16 vCPUs (Intel Xeon).", "pydefect, finite-size charge corrections, 49 runs: 2 to 3 s each on 4 vCPUs, summing to 1.9 min.", "Its runs, timed or not, include those on the perfect crystal, and the semilocal search for the defect's structures."]}}